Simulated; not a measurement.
{"formula": "LaPtGe", "space_group": "I4_1md", "property": "plasma frequency and Fermi velocity", "method": {"name": "r²SCAN", "program": "The DFT code and BoltzTraP2 26.3.1", "known_error": "In our tests on 28 metals, its plasma frequencies missed the measured ones by 13% in the median and were mostly too high, most of all in the magnets Fe and FeSn, at 1.7 and 2.6 times the measured."}, "notes": ["BoltzTraP2 interpolated the bands from 330 irreducible k-points. The sums over the Fermi surface are at 300 K, without spin–orbit coupling. The plasma frequency is Drude's, unscreened. All electrons are taken to have one mean free path λ, which isn't calculated. Correlations that make electrons heavier are left out."], "values": {"plasma_frequency_eV": 3.04, "rms_fermi_velocity_1e5_m_per_s": 3.76, "resistivity_times_mean_free_path_1e-16_ohm_m2": 22.2, "lowest_plasma_frequency_eV": 2.65, "highest_plasma_frequency_eV": 3.22, "resistivity_times_mean_free_path_along_best_axis_1e-16_ohm_m2": 19.9, "resistivity_times_mean_free_path_along_worst_axis_1e-16_ohm_m2": 28.9}, "structure": {"cell": {"a": 4.289, "c": 15.046}, "sites": [["La", "4a", 0, 0, 0], ["Pt", "4a", 0, 0, 0.4147], ["Ge", "4a", 0, 0, 0.5808]], "relaxed_in": "r²SCAN", "starting_structure": "a calculated one from the Materials Project"}, "ground_state": {"method": "r²SCAN", "program": "dft", "energy_above_hull_meV_per_atom": 0, "magnetic_order": "none"}, "notes_on_the_results": {"notes": ["The plasma frequency is 3.22 eV in the ab plane and 2.65 along c, with a root mean square of 3.04.", "The resistivity times λ is 19.9 × 10⁻¹⁶ Ω m² in the ab plane and 28.9 along c, with a harmonic mean of 22.2."]}, "run_times": {"this_property": ["r²SCAN single point with band energies, 2 runs (6 atoms, 400 k-points): 20 s (bands at 60 k-points) and 27 s (bands at 161 k-points) on 4 vCPUs (AMD EPYC).", "r²SCAN single point with band energies, 3 runs (6 atoms, 400 k-points): from 12 s (bands at 330 k-points) to 15 s (bands at 320 k-points) on 16 vCPUs (AMD EPYC), summing to 41 s.", "BoltzTraP2, band interpolation and Boltzmann transport, 3 runs (6 atoms, 7 bands): from 3 s (60 irreducible k-points) to 7 s (330 irreducible k-points) on 4 vCPUs, summing to 15 s.", "Together these used 15 vCPU-minutes."]}}